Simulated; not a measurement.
{"formula": "Mn6(PO4)4·H2O", "space_group": "Cc", "property": "band gap", "method": {"name": "HSE06, without phonons or spin–orbit coupling", "program": "dft"}, "notes": ["Excitations within a partly filled d shell can absorb light far below this gap.", "Coordinates of k are in the reciprocal axes of the conventional cell.", "The remaining notes are on the crystal's structure and ground state.", "r²SCAN+U can choose the wrong magnetic order, or give one to a crystal that really has none."], "structure": {"cell": {"a": 9.341, "b": 17.477, "c": 8.159, "beta": 92.68}, "sites": [["Mn", "4a", 0, 0.0841, 0], ["Mn", "4a", 0.03, 0.4147, 0.0353], ["Mn", "4a", 0.2089, 0.1194, 0.3592], ["Mn", "4a", 0.2546, 0.2976, 0.586], ["Mn", "4a", 0.2946, 0.1877, 0.9322], ["Mn", "4a", 0.3569, 0.3724, 0.1222], ["H", "4a", 0.027, 0.4228, 0.3873], ["H", "4a", 0.5106, 0.0749, 0.0751], ["P", "4a", 0.0792, 0.2546, 0.234], ["P", "4a", 0.1769, 0.0506, 0.6697], ["P", "4a", 0.2515, 0.4687, 0.7699], ["P", "4a", 0.4724, 0.2396, 0.2882], ["O", "4a", 0.0589, 0.0835, 0.5496], ["O", "4a", 0.1011, 0.4972, 0.7115], ["O", "4a", 0.1254, 0.1855, 0.1291], ["O", "4a", 0.1369, 0.2587, 0.7881], ["O", "4a", 0.1385, 0.3307, 0.1724], ["O", "4a", 0.1424, 0.2356, 0.407], ["O", "4a", 0.149, 0.0355, 0.1883], ["O", "4a", 0.1774, 0.0893, 0.8389], ["O", "4a", 0.2333, 0.4256, 0.9327], ["O", "4a", 0.3126, 0.412, 0.644], ["O", "4a", 0.3175, 0.0657, 0.584], ["O", "4a", 0.3564, 0.464, 0.2969], ["O", "4a", 0.407, 0.2531, 0.1134], ["O", "4a", 0.4148, 0.2393, 0.7353], ["O", "4a", 0.4156, 0.3072, 0.3901], ["O", "4a", 0.4248, 0.1609, 0.3524], ["O", "4a", 0.4899, 0.1064, 0.9775]], "relaxed_in": "r²SCAN+U (U = 1.7 eV on Mn)", "starting_structure": "a measured one from the Crystallography Open Database"}, "values": {"band_gap_eV": 4.7, "gap_type": "indirect", "valence_top_at": "zone-boundary point k = (0, 1, 0.5)", "conduction_bottom_at": "Γ", "least_direct_gap_eV": 4.77, "least_direct_gap_at": "Γ", "sizes_of_the_largest_moments_within_atomic_spheres_μB": {"Mn": 4.29}}, "ground_state": {"method": "r²SCAN+U", "program": "dft", "energy_above_hull_meV_per_atom": 0, "band_gap_eV": 3.62, "magnetic_order": "antiferromagnetic"}, "notes_on_the_results": {"on_the_method": {"known_error": "We have no test on such salts of divalent manganese, and in our tests on ten ionic halides without moments, to which it gave 4 to 6 eV, HSE06 was 1.1 to 2.6 eV narrower than the measured band gap."}}, "run_times": {"this_property": ["HSE06 single point with band energies (58 atoms, 8 k-points, bands at 3 k-points, spin-polarised): 2.4 min on 32 vCPUs (Intel Xeon)."]}}